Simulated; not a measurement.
{"formula": "CuTi2O2(PO4)2", "space_group": "P2_1/c", "property": "lattice thermal conductivity", "of": {"temperature_K": 600}, "method": {"name": "the phonons' Boltzmann equation with three-phonon, four-phonon and isotope scattering but none by spins, and wave-like tunnelling between branches, on forces from r²SCAN", "program": "The DFT code, phono3py 4.13 and FourPhonon 1.3, with our own scripts for the force constants", "known_error": "In our test of r²SCAN near 300 K on 7 crystals with such strongly damped phonons, it was typically a factor of 1.4 from the measured value, and mostly too low. None of those was a metal or a magnet, or held hydrogen."}, "notes": ["The crystal is taken as perfectly ordered, and any mixing of its elements on one kind of site, as in a solid solution, would usually lower the conductivity, and greatly if their masses differ widely.", "The conductivity is a mean over directions, for the perfect lattice as it is at 0 K, whether or not that survives to this temperature.", "The force constants were fitted to the forces in 70 randomly displaced supercells, with Born charges found by perturbation theory with PBEsol+U, on the crystal as relaxed in that, with a U of 7 eV on Cu.", "The forces are those of the ferromagnetic state that was calculated, at 0 K. Heat that the spins carry is left out, and so is their scattering of phonons. That scattering would lower the lattice's part, above all where the spins are disordered. In our test at 300 K, MnF₂, MnO and MnTe, and NiO and Fe₂O₃ with a U, came out at 0.7 to 1.4 times their measured conductivities, but Cr₂O₃ at 3.4 times.", "The strongest bonds set the cubic forces' share, which says little of a loosely held atom.", "The carriers' medians are weighted by the heat that each mode carries, and that of the free path needn't be the product of the other two. These medians follow whichever modes still carry the heat, so more scattering can raise them.", "Branches are counted from the lowest at each wavevector.", "The phonons' mesh has 175 wavevectors, and a listed mode's share of the heat is that of all its equivalent wavevectors together. The modes nearest Γ also stand for the longer waves that the mesh misses, so their shares, and those of the lowest frequencies, depend on the mesh. The four-phonon rates are sampled at random, so the lifetime and share of a mode that is scattered mostly that way can be far off.", "Tunnelling between branches is in the conductivity, and is left out of the shares of the heat and of the medians.", "The grains' walls are taken to scatter every phonon. The values by axis within one grain have the bulk crystal's tunnelling.", "An element's sites are numbered in the order in which the structure lists them.", "The heat capacity and the diffusivity too are the vibrations' alone.", "Wavevectors q are in the reciprocal axes of the conventional cell.", "The remaining notes are on the crystal's structure and ground state.", "r²SCAN can choose the wrong magnetic order, or give one to a crystal that really has none."], "caution": "Some of these results are doubtful; see the notes after them.", "values": {"conductivity_W_per_m_K": 2.3, "conductivity_by_axis_W_per_m_K": {"a": 2.3, "b": 2.5, "c": 2.0}, "principal_conductivities_W_per_m_K": [1.9, 2.5, 2.6], "isotopically_pure_conductivity_W_per_m_K": 2.3, "conductivity_in_100_nm_grains_W_per_m_K": 2.1, "conductivity_by_axis_within_one_100_nm_grain_W_per_m_K": {"a": 2.1, "b": 2.2, "c": 1.9}, "frequency_below_which_heat_is_carried_in_100_nm_grains_cm-1": {"50%": 85, "90%": 437}, "percent_of_heat_by_the_lowest_three_branches_in_100_nm_grains": 49, "lattice_thermal_diffusivity_mm2_per_s": 0.75, "isochoric_heat_capacity_MJ_per_m3_K": 3.08, "heat_carriers": {"median_free_path_nm": 4.9, "median_speed_km_per_s": 3.1, "median_lifetime_ps": 1.7, "percent_of_heat_capacity_that_carries_half_the_heat": 0.97}, "frequency_below_which_heat_is_carried_cm-1": {"50%": 74, "90%": 417}, "percent_of_heat_by_frequency_cm-1": {"0 to 100": 60, "100 to 200": 18, "200 to 300": 7, "300 to 400": 4, "400 to 500": 2, "500 to 600": 1, "600 to 700": 1, "700 to 800": 3, "over 800": 3}, "percent_of_heat_by_branch": {"1": 21, "2": 23, "3": 10, "4": 5, "5": 1, "6": 1, "7 to 90": 39}, "modes_that_carry_the_most_heat": [{"branch": 2, "at": "q = (0, 1/5, 0)", "equivalent_wavevectors": 2, "frequency_cm-1": 39, "speed_km_per_s": 4.4, "lifetime_ps": 12, "percent_of_heat": 4.1}, {"branch": 2, "at": "q = (1/7, 0, 0)", "equivalent_wavevectors": 2, "frequency_cm-1": 36, "speed_km_per_s": 4.4, "lifetime_ps": 13, "percent_of_heat": 3.9}, {"branch": 3, "at": "q = (0, 1/5, 0)", "equivalent_wavevectors": 2, "frequency_cm-1": 56, "speed_km_per_s": 6.0, "lifetime_ps": 5.6, "percent_of_heat": 3.6}, {"branch": 3, "at": "q = (1/7, 0, 0)", "equivalent_wavevectors": 2, "frequency_cm-1": 56, "speed_km_per_s": 6.9, "lifetime_ps": 4.1, "percent_of_heat": 3.0}, {"branch": 1, "at": "q = (1/7, 0, 0)", "equivalent_wavevectors": 2, "frequency_cm-1": 26, "speed_km_per_s": 3.2, "lifetime_ps": 19, "percent_of_heat": 2.9}, {"branch": 1, "at": "q = (1/7, 0, −1/5)", "equivalent_wavevectors": 2, "frequency_cm-1": 31, "speed_km_per_s": 3.4, "lifetime_ps": 12, "percent_of_heat": 2.9}, {"branch": 1, "at": "q = (0, 1/5, 1/5)", "equivalent_wavevectors": 4, "frequency_cm-1": 45, "speed_km_per_s": 3.4, "lifetime_ps": 5.4, "percent_of_heat": 1.9}, {"branch": 4, "at": "q = (1/7, 1/5, 0)", "equivalent_wavevectors": 4, "frequency_cm-1": 82, "speed_km_per_s": 4.8, "lifetime_ps": 2.7, "percent_of_heat": 1.9}], "heat_capacity_weighted_anharmonic_linewidth_percent_of_frequency": 4.9, "cubic_forces_at_classical_thermal_displacements_percent_of_harmonic": 19, "four_phonon_percent_of_heat_carrying_phonons_scattering": 27, "tunnelling_percent_of_conductivity": 41}, "structure": {"cell": {"a": 7.055, "b": 7.845, "c": 7.281, "beta": 119.11}, "sites": [["Cu", "2a", 0, 0, 0], ["Ti", "4e", 0.2626, 0.2184, 0.4644], ["P", "4e", 0.2502, 0.5977, 0.2521], ["O", "4e", 0.0565, 0.7122, 0.1221], ["O", "4e", 0.1843, 0.029, 0.8755], ["O", "4e", 0.2248, 0.1474, 0.2222], ["O", "4e", 0.3126, 0.0096, 0.6142], ["O", "4e", 0.4413, 0.7075, 0.4032]], "relaxed_in": "r²SCAN", "starting_structure": "a calculated one from the Materials Project"}, "ground_state": {"method": "r²SCAN", "program": "dft", "energy_above_hull_meV_per_atom": 0, "magnetic_order": "ferromagnetic", "kind_of_order_is_decided_in_this_method": false}, "notes_on_the_results": {"notes": ["The direction of the lowest principal value lies 10° from c.", "The conductivity would be 29% higher without four-phonon scattering, and unchanged in the relaxation-time approximation.", "Our own correction for the longest sound waves, which phono3py's mesh samples poorly, gives 9% of the conductivity.", "Tunnelling isn't calculated again for the mean values without four-phonon scattering, with one isotope of each element and in grains, but is held at 0.95 W/(m K).", "By the fitted force constants, the lowest optical mode at Γ is 63 cm⁻¹, with 95% of its kinetic energy on O (30% on O1 and 23% on O4); and the lowest mode of the waves that double the cell, at q = (1/2, 0, 0), is 61 cm⁻¹, moving the atoms mostly along c, with 42% of its kinetic energy on O (17% on O2), 25% on Ti and 24% on Cu.", "At 600 K its phonons are strongly damped. Heat then also shifts their frequencies, which is left out, and can change the value by a third or more.", "A separate calculation of its harmonic spectrum, by frozen waves, found no imaginary mode at its own wavevectors.", "The remaining notes are on the crystal's structure and ground state.", "The magnetic order is undecided, since the lowest states are too close to rank with confidence.", "The gap depends on the order: in r²SCAN and on the same k-points, another state, with opposed spins and no net moment, has a gap that is 0.16 eV wider.", "Without a U, the gap in r²SCAN of a compound with moments on an open d shell can be several times too narrow."]}, "run_times": {"this_property": ["Drawing of randomly displaced supercells: 5 s on 4 vCPUs (Intel Xeon).", "r²SCAN single point, 74 runs (spin-polarised): from 41 s (90 atoms, 2×2×2 k-mesh) to 4.2 min (150 atoms, 16 k-points) on 16 vCPUs (AMD EPYC), summing to 2.0 h.", "PBEsol+U single point, 2 runs (30 atoms, 32 k-points, spin-polarised): 23 to 32 s each on 4 vCPUs (AMD EPYC).", "PBEsol+U single point (30 atoms, 120 k-points, spin-polarised): 22 s on 16 vCPUs (AMD EPYC).", "PBEsol+U search for the lowest filling of the orbitals (30 atoms, 8 k-points, spin-polarised, light settings): 33 s on 4 vCPUs (AMD EPYC).", "PBEsol+U relaxation (30 atoms, 32 k-points, spin-polarised, 7 steps): 27 s on 16 vCPUs (AMD EPYC).", "PBEsol+U single point with band energies, 3 runs (30 atoms, 120 k-points, spin-polarised): from 30 s (bands at 36 k-points) to 51 s (bands at 76 k-points) on 16 vCPUs (AMD EPYC), summing to 1.9 min.", "PBEsol+U DFPT permittivity and Born charges with their ground state (30 atoms, 48 k-points, 4×4×4 k-mesh for the field's response in a reduced basis, spin-polarised): 5.4 min on 16 vCPUs (AMD EPYC).", "phono3py and FourPhonon, phonon Boltzmann transport with three-phonon scattering and randomly sampled four-phonon processes, after a fit of force constants to given forces (30 atoms, 175 three-phonon q-points): 15 min on 16 vCPUs (AMD EPYC).", "Together these used 38 vCPU-hours."]}}